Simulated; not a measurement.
{"formula": "Au2ZnGa8", "space_group": "C2/m", "property": "plasma frequency and Fermi velocity", "method": {"name": "r²SCAN", "program": "The DFT code and BoltzTraP2 26.3.1", "known_error": "In our tests on 28 metals, its plasma frequencies missed the measured ones by 13% in the median and were mostly too high, most of all in the magnets Fe and FeSn, at 1.7 and 2.6 times the measured."}, "notes": ["BoltzTraP2 interpolated the bands from 6301 irreducible k-points. The sums over the Fermi surface are at 300 K, without spin–orbit coupling. The plasma frequency is Drude's, unscreened. All electrons are taken to have one mean free path λ, which isn't calculated. Correlations that make electrons heavier are left out."], "structure": {"cell": {"a": 10.988, "b": 8.3, "c": 4.604, "beta": 100.45}, "sites": [["Au", "4i", 0.1335, 0, 0.5817], ["Zn", "2a", 0, 0, 0], ["Ga", "4i", 0.2496, 0, 0.1406], ["Ga", "4i", 0.3766, 0, 0.6961], ["Ga", "8j", 0.0678, 0.2887, 0.78]], "relaxed_in": "r²SCAN", "starting_structure": "a calculated one from the Alexandria database"}, "values": {"plasma_frequency_eV": 5.68, "rms_fermi_velocity_1e5_m_per_s": 8.76, "resistivity_times_mean_free_path_1e-16_ohm_m2": 14.2, "lowest_plasma_frequency_eV": 5.06, "highest_plasma_frequency_eV": 6.26, "resistivity_times_mean_free_path_along_best_axis_1e-16_ohm_m2": 11.7, "resistivity_times_mean_free_path_along_worst_axis_1e-16_ohm_m2": 16.6}, "ground_state": {"method": "r²SCAN", "program": "dft", "energy_above_hull_meV_per_atom": 122, "magnetic_order": "none"}, "notes_on_the_results": {"notes": ["The plasma frequency is 6.26 eV at 14° from the normal to the ab plane, 5.67 along b and 5.06 at 14° from a, with a root mean square of 5.68. On their own k-mesh, these sums have 0.30 states per eV and atom at the Fermi level.", "The resistivity times λ is 11.7 × 10⁻¹⁶ Ω m² at 17° from the normal to the ab plane, 15.3 along b and 16.6 at 17° from a, with a harmonic mean of 14.2."]}, "run_times": {"this_property": ["r²SCAN single point with band energies, 13 runs (11 atoms, 252 k-points): from 13 s (bands at 320 k-points) to 85 s (bands at 1,575 k-points) on 16 vCPUs, summing to 9.2 min.", "BoltzTraP2, band interpolation and Boltzmann transport, 4 runs (11 atoms, 6 bands): from 10 s (109 irreducible k-points) to 30 s (2,114 irreducible k-points) on 4 vCPUs (AMD EPYC), summing to 61 s.", "BoltzTraP2, band interpolation and Boltzmann transport (11 atoms, 6 bands, 6,301 irreducible k-points): 1.7 min on 32 vCPUs (Intel Xeon).", "Together these used 3.4 vCPU-hours."]}}